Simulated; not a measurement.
{"formula": "Mg4P6N12S", "space_group": "I-43m", "property": "point defect", "of": {"defect": "F on S's site"}, "method": {"name": "r²SCAN supercell at one k-point, searched from several starting structures in PBEsol, relaxed in VASP, given its energies by single points in our DFT code, corrected for its size, and set against HSE06's band edges", "program": "VASP 6.6.1 for the supercells' structures, with our DFT code for their energies, our DFT code for the band edges and the permittivity, and pydefect 0.10.1 for the correction", "known_error": "Twenty donors' levels were 0.15 eV from measured ones on average, but the seven deeper than 0.1 eV were 0.4 off and the worst 1.4; formation energies were 0.5 eV off for Schottky and Frenkel pairs, nearly all in halides, and a like calculation of neutral oxygen vacancies was 0.8 eV off. All those tests but the oxygen vacancies' had VASP's energies for the supercells, and not our DFT code's. The cells weren't relaxed again in our DFT code, which would usually change the energies only slightly. A capture's relaxation and emission peak are more sensitive to that."}, "notes": ["The remaining notes are on the crystal's structure and ground state.", "The gap in r²SCAN is typically 20 to 30% too narrow, by our tests."], "caution": "Some of these results are doubtful; see the notes after them.", "values": {"host_band_gap_eV": 6.35, "stable_charges": [1, 0, -1, -2], "transition_levels": [{"charges": "+1/0", "above_valence_band_eV": 3.67, "below_conduction_band_eV": 2.68}, {"charges": "0/-1", "above_valence_band_eV": 4.27, "below_conduction_band_eV": 2.08}, {"charges": "-1/-2", "above_valence_band_eV": 6.15, "below_conduction_band_eV": 0.2}], "formation_energy_with_fermi_level_at_valence_band_top_eV": {"+1": -2.45, "0": 1.22, "-1": 5.49, "-2": 11.64, "-3": 18.26}, "formation_energy_with_fermi_level_in_mid_gap_eV": 0.73, "growth_for_these_energies": {"favours_the_defect": "most", "chemical_potentials_from_elements_at_0_K_eV": {"F": -4.85, "S": -3.62}, "in_equilibrium_with": ["N₂ gas at 1000 K and 1 bar", "solid MgF₂ from the Materials Project", "solid MgP₄ from the Materials Project", "solid Mg₂PN₃ from the Materials Project"]}, "unpaired_electrons": {"+1": 0, "0": 1, "-1": 0, "-2": 1}, "capture_of_a_carrier": {"charge_before": 0, "captures": "hole", "zero_phonon_line_eV": 3.67, "relaxation_energy_eV": null, "mean_phonon_energy_meV": null, "huang_rhys_factor": null, "classical_barrier_to_nonradiative_capture_eV": null, "emission_peak_if_radiative_eV": null, "emission_width_at_300_K_eV": null}}, "structure": {"cell": {"a": 8.285}, "sites": [["Mg", "8c", 0.1713, 0.1713, 0.1713], ["P", "12d", 0.25, 0.5, 0], ["N", "24g", 0.1428, 0.1428, 0.4173], ["S", "2a", 0, 0, 0]], "relaxed_in": "r²SCAN", "starting_structure": "a measured one from the Crystallography Open Database"}, "ground_state": {"method": "r²SCAN", "program": "our DFT code", "energy_above_hull_meV_per_atom": 0, "magnetic_order": "none"}, "notes_on_the_results": {"notes": ["Charges from +1 to −3 were calculated, in a supercell of 92 atoms whose images lie 11.7 Å apart. There, at one mean-value k-point, away from Γ, VASP relaxed 21 defect structures with PBEsol, and then, with r²SCAN, the best at each charge that the defect held. A relaxation stops, often at its first step in the second functional, once it is predicted to gain under 4 meV more in the first or 8 meV in the second, and that gain is counted. One that runs out of steps may have up to 50 meV left. The size correction (after Kumagai and Oba) uses a static permittivity of 7.4.", "Aligned by the mean electrostatic potential, HSE06's valence-band top lies 0.66 eV below r²SCAN's, and its conduction-band bottom 0.17 eV above r²SCAN's, whose gap is 5.52 eV with the supercell's settings. Unless it is said below, a deep level stays put while those edges move, so its depth changes by that edge's shift.", "The formation energies and levels are from single points in our DFT code with r²SCAN, at the same k-point, on the structures that VASP relaxed: the perfect cell's and the defect's at charges of +1, 0, −1, −2 and −3. The elements' energies are our DFT code's too, as the chemical potentials are. The structures, the spins, the orbitals that decide which states count and the relaxation that follows a capture are VASP's. So are r²SCAN's own gap and band edges above, and the energy by which the perfect crystal traps a carrier, which therefore compares only roughly with the energies here.", "At a charge of +1, it has 3 Mg at 2.31 Å, where S had 4 Mg at 2.46 Å (of which 1 Mg is now 3.23 Å away), and lies 0.4 Å off the site. At a charge of 0, with one unpaired electron and 42% of the atoms' spin on one Mg and one F, it has 3 Mg at 2.17 Å, where S had 4 Mg at 2.46 Å (of which 1 Mg is now 3.42 Å away), and lies 0.9 Å off the site. At a charge of −1, it has 3 Mg at 2.12 Å, where S had 4 Mg at 2.46 Å (of which 1 Mg is now 3.61 Å away), and lies 1.4 Å off the site. At a charge of −2, with one unpaired electron and 44% of the atoms' spin on two Mg and one F, it has 3 Mg at 2.11 Å, where S had 4 Mg at 2.46 Å (of which 1 Mg is now 3.64 Å away), and lies 1.6 Å off the site.", "At a charge of 0 the defect can capture a hole from the valence-band top, which frees 3.67 eV. The energy that the atoms then give to phonons is too sensitive to the small forces that were left on the initial structure, so it isn't given, and nor is what follows from it. Any error in HSE06's gap passes into these energies. The hole is taken from its band's edge, though by this method it first traps itself in this crystal, by 0.41 eV, which would lower the zero-phonon line by as much.", "That near the conduction-band bottom, and at so high a charge, (−1/−2) may not lie in the gap at all, given the error of the correction for the cell's size.", "F₂ and N₂ are taken as no richer than at 1000 K and 1 bar, and all else is at 0 K. With the Fermi level less than 2.45 eV above the valence-band top, or less than 0.86 eV below the conduction-band bottom, its energy is below zero, so it would form until it had pushed the Fermi level back.", "The size correction reaches 2.4 eV, so the energy at a charge of −3 is less sure. Only the nearest neighbours are listed, so longer bonds may be left out. HSE06 often makes so wide a gap too narrow, by a few tenths of an eV or, in the widest, by over 2 eV, so levels may lie further from one edge or both than is given, and one just inside the true gap may be missed. The edges' error also passes into the formation energies of charged states, and of those with a shallow or localised carrier."]}, "run_times": {"this_property": ["Our DFT code, r²SCAN single point, 7 runs: from 11 s (23 atoms, 32 k-points) to 48 s (92 atoms, 1 k-point, spin-polarised, charged cell) on 4 vCPUs, summing to 3.9 min.", "Our DFT code, HSE06 single point with band energies (23 atoms, 3×3×3 k-mesh, bands at 2 k-points): 33 s on 16 vCPUs (AMD EPYC).", "Our DFT code, r²SCAN single point with band energies (23 atoms, 4×4×4 k-mesh, bands at 4 k-points): 13 s on 4 vCPUs (AMD EPYC).", "Our DFT code, r²SCAN DFPT Γ-point phonons, permittivity and Born charges with their ground state (23 atoms, 32 k-points, further k-points of its own for the field's response): 92 s on 16 vCPUs (Intel Xeon).", "pydefect, finite-size charge corrections, 23 runs: 2 to 3 s each on 4 vCPUs, summing to 54 s.", "Its runs, timed or not, include those on the perfect crystal, and any on an element, but not those behind its hull of competing phases."]}}